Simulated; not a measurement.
{"formula": "LiYCdBr6", "space_group": "P-31c", "property": "electric field gradients and quadrupole couplings", "method": {"name": "r²SCAN+rVV10", "program": "dft", "known_error": "In our tests on 74 crystals, 83 quadrupole couplings of various elements lay typically 10% from the measured ones, and within 25% four times in five, though small ones can be far off."}, "notes": ["The gradients are for atoms at rest. Vzz is the tensor's principal value of largest size. A coupling is the size of eQVzz/h, for the isotope's tabulated quadrupole moment Q (Stone, IAEA, INDC(NDS)-0833, 2021).", "The remaining notes are on the crystal's structure and ground state.", "The gap of a halide in r²SCAN+rVV10 is typically 25 to 35% too narrow, by our tests."], "values": {"sites": {"Li": {"Vzz_1e21_V_per_m2": -0.013, "asymmetry": 0.0, "isotope": "7Li", "quadrupole_coupling_size_MHz": 0.012, "highest_NQR_line_MHz": 0.006}, "Y": {"Vzz_1e21_V_per_m2": 0.23, "asymmetry": 0.0}, "Cd": {"Vzz_1e21_V_per_m2": 0.045, "asymmetry": 0.0}, "Br": {"Vzz_1e21_V_per_m2": -16.3, "asymmetry": 0.55, "Vzz_axis": "at 86° to its shortest bond (to Cd)", "isotope": "79Br", "quadrupole_coupling_size_MHz": 122, "highest_NQR_line_MHz": 64.0}}}, "structure": {"cell": {"a": 6.891, "c": 12.517}, "sites": [["Li", "2b", 0, 0, 0], ["Y", "2c", "1/3", "2/3", 0.25], ["Cd", "2d", "2/3", "1/3", 0.25], ["Br", "12i", -0.0019, 0.3358, 0.1229]], "relaxed_in": "r²SCAN+rVV10", "starting_structure": "a calculated one from the Alexandria database"}, "ground_state": {"method": "r²SCAN+rVV10", "program": "dft", "energy_above_hull_meV_per_atom": 26, "magnetic_order": "none"}, "notes_on_the_results": {"notes": ["By Löwdin's projections, Br's p orbital along the axis of Vzz holds 1.92 electrons, and the two across it 1.81 each on average. These counts move charge from anions to cations, so they compare only between sites with like neighbours, and to about 0.03 electron. In our tests an imbalance of under 0.2 electron followed the gradient poorly."]}, "run_times": {"this_property": ["r²SCAN+rVV10 single point with electric field gradients (18 atoms, 75 k-points): 32 s on 4 vCPUs (Intel Xeon).", "r²SCAN+rVV10 single point (18 atoms, 75 k-points): 37 s on 4 vCPUs (Intel Xeon).", "Together these used 4.6 vCPU-minutes."]}}